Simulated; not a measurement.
{"formula": "Sc2IrPt", "space_group": "Fm-3m", "property": "relaxed structure and formation energy", "method": {"name": "r²SCAN", "program": "our DFT code", "known_error": "On alloys and other crystals with few anions or none in our tests, it missed measured formation enthalpies by 0.05 eV per atom and volumes by 1.5% on average. Its competing phases and elements may have used any of our builds. Put on one zero, their energies agreed within 0.13 meV per atom in nine of ten, but about one magnetic run in fifty ended in another state."}, "notes": ["A learned potential took the relaxation's first steps, and DFT finished it. No distortion of lower symmetry was looked for, except any that an order of spins or orbitals brings, so the crystal may be unstable against one.", "The values with spin–orbit coupling rest on a further run, with no atom moved. All the others leave it out. In our tests on six compounds, our DFT code and VASP differed by 0.01 eV per atom on average in the coupling's effect on the formation energy.", "The hull is built from a list of measured and predicted phases of these elements, in the same method. Most of those were relaxed by a learned potential and then loosely by DFT, which in a few left the potential's cell as it was.", "In our tests the cohesive energies of 22 transition metals missed by 0.4 eV per atom on average, and a compound carries its elements' errors in proportion.", "The states at the Fermi level are averaged over about 0.1 eV.", "The formation energy is relative to hcp Sc (ferromagnetic in r²SCAN, unlike the real metal; the moments lower that metal by about 40 meV per Sc atom), fcc Ir and fcc Pt."], "structure": {"cell": {"a": 6.499}, "sites": [["Sc", "8c", 0.25, 0.25, 0.25], ["Ir", "4a", 0, 0, 0], ["Pt", "4b", 0.5, 0.5, 0.5]], "relaxed_in": "r²SCAN", "before_relaxation": {"source": "a calculated one from the Alexandria database", "space_group": "Fm-3m", "cell": {"a": 6.531}, "sites": [["Sc", "8c", 0.25, 0.25, 0.25], ["Ir", "4a", 0, 0, 0], ["Pt", "4b", 0.5, 0.5, 0.5]]}}, "values": {"formation_energy_eV_per_atom": -1.186, "energy_above_hull_meV_per_atom": 35, "cohesive_energy_eV_per_atom": 6.4, "band_gap_eV": 0.0, "states_at_fermi_level_per_eV_per_atom": 0.5, "unenhanced_sommerfeld_coefficient_mJ_per_K2_per_mol_of_atoms": 1.17, "density_g_per_cm3": 11.55, "volume_Å3_per_atom": 17.15, "magnetic_order": "none", "formation_energy_with_spin_orbit_eV_per_atom": -1.161, "band_gap_with_spin_orbit_eV": 0.0, "states_at_fermi_level_with_spin_orbit_per_eV_per_atom": 0.54, "dimensions_of_bonding": 3, "is_polar": false, "nearest_neighbours_Å": {"Sc–Ir": 2.81, "Sc–Pt": 2.81}, "neighbours": {"Sc": "4 Ir at 2.81 Å, 4 Pt at 2.81 Å and 6 Sc at 3.25 Å", "Ir": "8 Sc at 2.81 Å and 6 Pt at 3.25 Å", "Pt": "8 Sc at 2.81 Å and 6 Ir at 3.25 Å"}, "lowest_mixture_of_other_formulas": [{"formula": "ScIr", "space_group": "Pm-3m", "share_of_atoms": 0.5, "formation_energy_eV_per_atom": -1.122, "structure_is_from": "the Materials Project"}, {"formula": "ScPt", "space_group": "Cmcm", "share_of_atoms": 0.5, "formation_energy_eV_per_atom": -1.32, "structure_is_from": "OQMD"}], "energy_above_that_mixture_meV_per_atom": 35}, "notes_on_the_results": {"notes": ["Another structure of this formula, one from Alexandria in space group P4/mmm, lies 21 meV per atom below the crystal. That structure has a formation energy of −1.207 eV per atom and 17.1 Å³ per atom, and is listed with 4 atoms in its primitive cell. On its own mesh of k-points, that structure's gap is zero in r²SCAN.", "The ScPt in the mixture lies 15 meV per atom below a measured form, which is in space group Pm-3m (COD 1523662).", "The relaxed crystal is itself among the listed phases, one built by analogy with a form of Sc₂IrPd.", "No lower state came from starting with parallel or opposed spins."]}, "run_times": {"relaxation_and_ground_state": ["The learned potential PET-MAD, first guess at the structure, which DFT may not use (4 atoms): 11 s on 4 vCPUs (AMD EPYC).", "Our DFT code, r²SCAN single point, 7 runs: from 5 s (4 atoms, 5×5×5 k-mesh, spin-polarised) to 17 s (8 atoms, 256 k-points, spin-polarised, light settings) on 4 vCPUs (Intel Xeon), summing to 66 s.", "Our DFT code, r²SCAN relaxation, 2 runs (4 atoms, 4 steps): 6 s (8×8×8 k-mesh) and 29 s (15×15×15 k-mesh) on 4 vCPUs (Intel Xeon).", "Our DFT code, r²SCAN single point with band energies (4 atoms, 9×9×9 k-mesh, bands at 108 k-points): 11 s on 4 vCPUs (Intel Xeon).", "Our DFT code, r²SCAN single point with density of states (4 atoms, 2,000 k-points): 10 s on 4 vCPUs (Intel Xeon).", "Our DFT code, r²SCAN+SOC single point with density of states (4 atoms, 2,000 k-points): 6 s on 16 vCPUs (AMD EPYC).", "Together these used 10 vCPU-minutes."]}}